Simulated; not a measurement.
{"formula": "Co2Pt3Cu", "space_group": "P4/mmm", "property": "optical response and colour of a metal", "method": {"name": "r²SCAN", "program": "dft", "known_error": "In our tests on 21 metals, its reflectance near 633 nm missed the measured one by 4 percentage points in the median, but by 19 to 28 in copper, TiN and AuAl₂, and in an earlier test by 38 in VN."}, "notes": ["The spectrum is that of independent particles, without local fields or spin–orbit coupling. The free electrons' damping isn't calculated, but taken as 0.1 eV. The transitions between bands are smeared by 0.1 eV, and their lifetimes, which would smooth peaks and dips, are left out.", "A reflectance is a flat surface's at normal incidence, and the colour is that of its mirror reflection in daylight. They and ε are means over polarisations. The film is free-standing and has that mean ε, and the sunlight is AM1.5G. The sphere is far smaller than the wavelength, and a value for a range is a mean over photon energy.", "These are the figures of the magnetic order that is given, and can change much with that order. The plasma energy and colour can be far off if the moments are false.", "The lowest plasmon is taken as the first energy at which ε₁ rises through zero with an ε₂ under 2, or under 5 if that zero is sharp.", "The remaining notes are on the crystal's structure and ground state.", "r²SCAN puts the magnetic metals Cr, Fe and Co too low in energy beside many of their compounds, so one that has been made can seem unstable, most of all where that element is among its competing phases.", "r²SCAN can give a metal moments that are too large, or that the real one lacks, and can choose the wrong order."], "structure": {"cell": {"a": 2.704, "c": 10.981}, "sites": [["Co", "2g", 0, 0, 0.1688], ["Pt", "1c", 0.5, 0.5, 0], ["Pt", "2h", 0.5, 0.5, 0.3316], ["Cu", "1b", 0, 0, 0.5]], "relaxed_in": "r²SCAN", "starting_structure": "a calculated one from the Alexandria database"}, "values": {"unscreened_plasma_energy_of_free_electrons_eV": 6.49, "least_unscreened_plasma_energy_over_polarisations_eV": 5.68, "polarisation_of_plasmon_and_onset": "across c", "lowest_plasmon_eV": null, "interband_onset_eV": null, "reflectance_percent": {"450 nm": 63, "550 nm": 66, "633 nm": 66, "650 nm": 67}, "permittivity_at_633_nm": {"ε1": -11, "ε2": 26}, "interband_ε2": {"0.5 eV": 47, "0.75 eV": 54, "1 eV": 40, "1.25 eV": 35, "1.5 eV": 36, "2 eV": 26, "3 eV": 14, "5 eV": 5.5}, "plasmonic_quality_−ε1/ε2_at_633_nm": 0.4, "colour_CIELAB": {"L*": 85, "a*": 0, "b*": 2, "C*": 2}, "sunlight_absorbed_by_an_opaque_piece_percent": 31, "daylight_through_a_10_nm_film_percent": 17, "width_of_hyperbolic_range_eV": 0.0, "absorption_of_a_small_sphere_in_water_um2_per_um3": {"400 to 700 nm": 13, "700 to 1350 nm": 3.6}, "mean_interband_ε2_from_800_to_2500_nm": 43}, "ground_state": {"method": "r²SCAN", "program": "dft", "energy_above_hull_meV_per_atom": 1, "magnetic_order": "ferromagnetic"}, "notes_on_the_results": {"notes": ["The free electrons' plasma energy is 6.49 eV (6.9 across c and 5.7 along c). The plasmon is given for light polarised across c, where the crystal conducts best. That polarisation's ε₁ first rises through zero at 8.05 eV, but with an ε₂ of 3.5 that is too damped to count as a plasmon. With such a loss a zero counts only if its width is under a fifth of its energy, and this one's width is 5.01 eV. That polarisation has no plasmon up to 24 eV.", "For light polarised across c, the ε₂ of the transitions between bands is already over 1 at 0.3 eV, the lowest energy that is looked at, so no onset is given.", "The absorption of a small sphere of it in water has no strong, clear peak between 0.5 and 5 eV, but rises to 95 μm² per μm³ by 5 eV. The sphere's plasmon needs ε₁ near −3.5 and a small ε₂.", "From 6.99 eV to 8 eV, the highest that is looked at, ε₁ is negative for one polarisation and positive for another, and that is the widest of several such stretches. But to count as hyperbolic it has to be larger in size than ε₂ in both, and no such range is 0.05 eV wide. Within that stretch it comes nearest at 7.63 eV, where ε is −0.47 + 4.0i across c and 0.54 + 4.4i along c."]}, "run_times": {"this_property": ["r²SCAN single point with independent-particle optics (6 atoms, 1,296 k-points, 324-point k-mesh for the optics, 110 bands, k·p interpolation between the k-points, spin-polarised): 2.0 min on 4 vCPUs (AMD EPYC)."]}}